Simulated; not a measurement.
{"formula": "K2ScHBr6", "space_group": "P-1", "property": "effective masses", "method": {"name": "r²SCAN+rVV10 without spin–orbit coupling or phonons, as the bare bands' conductivity masses, averaged over each edge's carriers at 300 K", "program": "The DFT code and BoltzTraP2 26.3.1"}, "notes": ["A carrier's mass is the harmonic mean over directions.", "The distance to the next band is the least at one k-point, among the states within 0.1 eV of the edge.", "Values are capped at 50 mₑ. A heavier mass is only rough, and the interpolation's noise can make it far too light.", "Coordinates of k are in the reciprocal axes of the conventional cell.", "The remaining notes are on the crystal's structure and ground state.", "The gap of a halide in r²SCAN+rVV10 is typically 25 to 35% too narrow, by our tests."], "caution": "Some of these results are doubtful; see the notes after them.", "structure": {"cell": {"a": 6.491, "b": 7.612, "c": 7.876, "alpha": 126.62, "beta": 90.72, "gamma": 101.41}, "sites": [["K", "2i", 0.2029, 0.3638, 0.7331], ["Sc", "1a", 0, 0, 0], ["H", "1g", 0, 0.5, 0.5], ["Br", "2i", 0.1925, 0.7498, 0.6559], ["Br", "2i", 0.2174, 0.919, 0.2226], ["Br", "2i", 0.303, 0.3533, 0.1292]], "relaxed_in": "r²SCAN+rVV10", "starting_structure": "a calculated one from the Alexandria database"}, "values": {"electron_mass_mₑ": 6.4, "electron_masses_by_direction_mₑ": {"along [011]": 2.4, "at 3° from the normal to the bc plane": 29, "at 3° from [01−1]": "over 50"}, "electron_density_of_states_mass_mₑ": 10, "effective_density_of_conduction_states_at_300_K_per_cm3": 8.3e+20, "conduction_bottom_at": "Γ", "distance_to_the_next_conduction_band_eV": 0.03, "hole_mass_mₑ": 3.6, "hole_masses_by_direction_mₑ": {"at 9° from b": 1.5, "at 5° from a": 7.2, "at 5° from the normal to the ab plane": 30}, "hole_density_of_states_mass_mₑ": 7.3, "effective_density_of_valence_states_at_300_K_per_cm3": 4.9e+20, "valence_top_at": "near k = (0.32, 0.09, −0.45)", "distance_to_the_next_valence_band_eV": 0.0}, "ground_state": {"method": "r²SCAN+rVV10", "program": "dft", "energy_above_hull_meV_per_atom": 42, "magnetic_order": "none"}, "notes_on_the_results": {"notes": ["Electrons, whose edge lies at Γ: 2.37 mₑ along [011], 29.3 at 3° from the normal to the bc plane and 87 at 3° from [01−1], with a harmonic mean of 6.42. Their density-of-states mass, with all bands and valleys, is 10.3 mₑ. At the edge's own wavevector, the next band lies 0.16 eV higher. Among the states within 0.1 eV of the edge, that vertical distance falls to about 0.03 eV.", "With spin–orbit coupling the valence top is at Γ, so the holes' masses may differ from these.", "The remaining notes are on the crystal's structure and ground state.", "The crystal's relaxation moved far from the starting structure."], "on_the_method": {"known_error": "We have no test on bands as narrow as its electrons' and holes', whose masses depend strongly on the functional, and whose real carriers often hop as small polarons."}}, "run_times": {"this_property": ["r²SCAN+rVV10 single point with band energies, 5 runs (10 atoms, 36 k-points): from 4 s (bands at 100 k-points) to 19 s (bands at 320 k-points) on 16 vCPUs, summing to 40 s.", "r²SCAN+rVV10 single point with band energies (10 atoms, 36 k-points, bands at 2 k-points): 16 s on 4 vCPUs (Intel Xeon).", "BoltzTraP2, band interpolation and Boltzmann transport (10 atoms, 7 bands, 566 irreducible k-points): 10 s on 4 vCPUs (Intel Xeon).", "Together these used 12 vCPU-minutes."]}}